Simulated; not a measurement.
{"reaction": "Ti(C5Me5)(NEtMe)3 → Ti(C5Me5)(NEtMe)2 + NEtMe", "what": "Loss of NEtMe from tris(ethylmethylamido)(pentamethylcyclopentadienyl)titanium as a radical, in the gas", "ligands": {"C5Me5": "pentamethylcyclopentadienyl", "NEtMe": "ethylmethylamido"}, "about": "Each species is calculated as one uncharged molecule in vacuum, in its lowest form found, whatever its form in a real solid, liquid or vapour. Molecules are chosen to fill series, and some have never been made.", "series": ["Loss of X from Ti(C5Me5)X3 as a radical, in the gas", "Loss of NEtMe from Ti(NEtMe)3Z as a radical, in the gas"], "method": {"program": "The DFT code, in Gaussian basis sets, with all electrons and scalar relativity (X2C).", "structures": "Shapes, conformers and spins were searched with the learned potential OrbMol-v2. The lowest few of each spin were then relaxed in PBE0-D3(BJ), which also gave the harmonic vibrations. That used x2c-TZVPPall on C and H, and the energies' basis on other atoms.", "energies": "Single points on those structures, each with a search for lower electronic states, in x2c-TZVPPall (quadruple zeta from K on) with added diffuse functions, and with no counterpoise correction. Open shells are unrestricted, and so is a singlet where that lowers it. Each species has the spin that is lowest in ωB97M-V, which is the main method. ωB97M(2) is a double hybrid. Its second-order term can fail badly for a partly filled d shell, above all in the first row.", "thermal_terms": "An ideal gas at 1 bar, of rigid rotors with PBE0-D3(BJ)'s unscaled harmonic vibrations. The entropy of modes under about 100 cm⁻¹ is damped by Grimme's formula. Only one conformer counts, so entropies and free energies of floppy molecules are rough. All the methods share these terms, and the spin–orbit shift.", "charges_and_bond_orders": "Intrinsic charges and spin populations come from the DFT code's own form of intrinsic atomic orbitals, and bond orders are Wiberg–Mayer indices in similar orbitals.", "spin_orbit_coupling": "Only degenerate radicals' first-order lowering is counted, from their PBE0 orbitals, or for a free atom from the DFT code's built-in PBE atom."}, "check_against_measurements": "This reaction counts as unchecked, as the check had too few cases like it. On 30 measured transition metals' bond enthalpies (nearly all to F, Cl or methyl, and none of them to Zr or Hf), ωB97M-V is off by a mean of 18 kJ/mol (4.8%), and passes the marks that were set beforehand.", "check_of_the_search": "Of 139 random reactions that were searched again, with 2.5 times the effort and other random starts, 0 of 263 species and 2 of 32 saddles came out over 4 kJ/mol lower. The largest fall in a barrier was 41 kJ/mol (13%). The reaction enthalpies moved by a mean of 0.1 kJ/mol (0.04%). That leaves out 1 whose repeat hadn't ended.", "products_less_reactants": {"enthalpy_at_298_K_kJ_per_mol": {"ωB97M-V": 251.5, "PBE0-D3(BJ)": 245.5, "r²SCAN-D4": 259.7, "ωB97M(2)": 284.0}, "agreement": "The 4 values agree on its sign. They span 39 kJ/mol, or 15% of ωB97M-V's.", "its_parts_kJ_per_mol": {"ωB97M-V electronic energy": 266.2, "spin–orbit shift": 0.0, "PBE0-D3(BJ) zero-point energy": -19.2, "heating to 298 K": 4.5}, "PBE0-D3(BJ)_entropy_at_298_K_J_per_mol_K": 240, "ωB97M-V_Gibbs_energy_at_1_bar_kJ_per_mol": {"298 K": 180, "500 K": 133, "700 K": 88}, "D3(BJ)_dispersion's_part_of_PBE0's_value_kJ_per_mol": 46.3}, "the_broken_bond_in_PBE0-D3(BJ)": {"ligand": "NEtMe", "distances_Å": {"Ti–N": 1.93}, "bond_order": 0.98, "relaxed_force_constant_N_per_m": 268, "ligand's_intrinsic_charge_e": -0.3, "ligand's_Bader_charge_e": -0.51, "electronic_energy_to_part_the_unrelaxed_fragments_kJ_per_mol": 329, "their_relaxation_afterwards_kJ_per_mol": {"the rest": -59, "the ligand": -10}}, "ceilings_on_the_rate": {"method": "A rough ceiling, as no path was searched: the equilibrium constant, times the rate at which the two products would rejoin if every collision of hard spheres 5 Å across did so, and at most kT/h. A barrier to rejoining, a change of spin or the need to line up makes the real rate lower, perhaps by powers of ten. It's the forward rate alone, in the high-pressure limit, so a small molecule at a reactor's pressure can be far slower, and a surface far faster. The rates aren't checked against measurements, and an error of 10 kJ/mol changes one 8-fold at 300 °C. The methods share their entropies, whose error can be tenfold too, and isn't in the spread.", "200 °C": {"log10_of_the_rate_per_s": {"ωB97M-V": -5.7, "PBE0-D3(BJ)": -5.0, "r²SCAN-D4": -6.6, "ωB97M(2)": -9.2}, "spread_across_methods_in_powers_of_ten": 4.3, "in_ωB97M-V": {"set_by": "the products' parting", "ΔH_kJ_per_mol": 250, "log10_of_the_prefactor_of_exp(−ΔH/RT)_per_s": 22.0}}, "300 °C": {"log10_of_the_rate_per_s": {"ωB97M-V": -0.9, "PBE0-D3(BJ)": -0.4, "r²SCAN-D4": -1.7, "ωB97M(2)": -3.9}, "spread_across_methods_in_powers_of_ten": 3.5, "in_ωB97M-V": {"set_by": "the products' parting", "ΔH_kJ_per_mol": 249, "log10_of_the_prefactor_of_exp(−ΔH/RT)_per_s": 21.8}}, "400 °C": {"log10_of_the_rate_per_s": {"ωB97M-V": 2.3, "PBE0-D3(BJ)": 2.8, "r²SCAN-D4": 1.7, "ωB97M(2)": -0.2}, "spread_across_methods_in_powers_of_ten": 3.0, "in_ωB97M-V": {"set_by": "the products' parting", "ΔH_kJ_per_mol": 248, "log10_of_the_prefactor_of_exp(−ΔH/RT)_per_s": 21.6}}}, "species": [{"species": "Ti(C5Me5)(NEtMe)3", "name": "tris(ethylmethylamido)(pentamethylcyclopentadienyl)titanium", "formula": "C19H39N3Ti", "spin": "singlet", "starts_relaxed": {"by the learned potential": 56, "by DFT, until clearly higher": 2}, "in_PBE0-D3(BJ)": {"bonds_to_the_centre": [{"ligand": "C5Me5", "count": 1, "binds": "by 5 of its 5 possible donor atoms", "distances_Å": {"Ti–C": [2.398, 2.406, 2.441, 2.459, 2.465]}, "sum_of_those_bonds'_orders": 0.98, "ligand's_intrinsic_charge_e": -0.36}, {"ligand": "NEtMe", "count": 3, "distances_Å": {"Ti–N": 1.928}, "bond_order": 0.93, "relaxed_force_constant_N_per_m": 260, "ligand's_intrinsic_charge_e": -0.33}], "angles_degrees": {"C5Me5–Ti–N": [116, 117, 118], "N–Ti–N": [100, 101, 102]}, "centre's_charge_e": {"intrinsic": 1.3, "Bader": 2.04}, "dipole_moment_D": 0.78, "highest_filled_level_eV": -5.12, "orbital_gap_eV": 4.43, "zero_point_energy_kJ_per_mol": 1458.1, "entropy_at_298_K_J_per_mol_K": 785, "strongest_harmonic_infrared_bands_[cm⁻¹,km/mol]": [[1017, 200], [2962, 154], [2972, 427], [3037, 155], [3044, 112]], "atoms_Å": "Ti 0.000 0.000 0.000; C -1.872 1.399 2.566; C -0.517 0.940 2.153; C -0.006 -0.366 2.369; C -0.784 -1.471 2.999; C 1.357 -0.366 1.996; C 2.351 -1.462 2.167; C 1.686 0.933 1.538; C 3.080 1.351 1.204; C 0.525 1.746 1.651; C 0.414 3.216 1.417; H -1.892 1.619 3.639; H -2.175 2.305 2.042; H -2.627 0.636 2.374; H -0.203 -2.390 3.071; H -1.082 -1.197 4.016; H -1.702 -1.694 2.449; H 3.069 -1.201 2.951; H 1.880 -2.399 2.457; H 2.916 -1.643 1.252; H 3.760 1.068 2.012; H 3.458 0.883 0.292; H 3.164 2.430 1.077; H 1.390 3.674 1.257; H -0.205 3.459 0.550; H -0.034 3.704 2.286; C -2.699 -1.921 -1.950; C -2.565 -1.492 -0.496; N -1.887 -0.229 -0.320; C -2.763 0.900 -0.492; H -3.232 -1.173 -2.541; H -3.250 -2.862 -2.030; H -1.710 -2.063 -2.389; H -2.029 -2.276 0.046; H -3.564 -1.439 -0.037; H -3.186 0.942 -1.506; H -3.611 0.884 0.208; H -2.221 1.836 -0.340; C 2.634 1.889 -2.452; C 1.460 2.261 -1.554; N 0.460 1.226 -1.418; C -0.303 1.116 -2.647; H 2.322 1.693 -3.479; H 3.361 2.704 -2.479; H 3.136 0.995 -2.078; H 1.846 2.518 -0.574; H 0.988 3.174 -1.952; H -0.793 2.070 -2.891; H 0.331 0.857 -3.505; H -1.067 0.347 -2.566; C 2.852 -2.076 -1.792; C 1.353 -1.841 -1.934; N 0.661 -1.681 -0.672; C 0.495 -2.946 -0.005; H 3.320 -1.228 -1.287; H 3.319 -2.189 -2.773; H 3.073 -2.975 -1.215; H 1.197 -0.953 -2.543; H 0.912 -2.686 -2.487; H -0.104 -3.634 -0.622; H -0.028 -2.829 0.943; H 1.444 -3.453 0.209"}}, {"species": "Ti(C5Me5)(NEtMe)2", "name": "bis(ethylmethylamido)(pentamethylcyclopentadienyl)titanium", "formula": "C16H31N2Ti", "spin": "doublet", "⟨S²⟩_in_ωB97M-V": 0.754, "starts_relaxed": {"by the learned potential": 40, "by DFT, until clearly higher": 2}, "in_PBE0-D3(BJ)": {"bonds_to_the_centre": [{"ligand": "C5Me5", "count": 1, "binds": "by 5 of its 5 possible donor atoms", "distances_Å": {"Ti–C": [2.333, 2.35, 2.358, 2.383, 2.409]}, "sum_of_those_bonds'_orders": 1.05, "ligand's_intrinsic_charge_e": -0.4}, {"ligand": "NEtMe", "count": 1, "distances_Å": {"Ti–N": 1.91}, "bond_order": 0.9, "relaxed_force_constant_N_per_m": 282, "ligand's_intrinsic_charge_e": -0.35}, {"ligand": "NEtMe", "count": 1, "distances_Å": {"Ti–N": 1.946}, "bond_order": 0.9, "relaxed_force_constant_N_per_m": 270, "ligand's_intrinsic_charge_e": -0.38}], "angles_degrees": {"C5Me5–Ti–N": [123, 124], "N–Ti–N": [112]}, "centre's_charge_e": {"intrinsic": 1.13, "Bader": 1.71}, "centre's_intrinsic_spin_population": 1.06, "dipole_moment_D": 0.8, "highest_filled_level_eV": -4.59, "orbital_gap_eV": 4.01, "zero_point_energy_kJ_per_mol": 1161.3, "entropy_at_298_K_J_per_mol_K": 711, "strongest_harmonic_infrared_bands_[cm⁻¹,km/mol]": [[1018, 160], [2955, 145], [2968, 304], [3030, 97], [3041, 156]], "atoms_Å": "Ti 0.000 0.000 0.000; C -0.460 3.101 1.321; C 0.185 1.774 1.531; C -0.388 0.678 2.225; C -1.727 0.649 2.882; C 0.589 -0.349 2.310; C 0.411 -1.612 3.085; C 1.743 0.091 1.622; C 3.053 -0.614 1.496; C 1.490 1.400 1.123; C 2.488 2.261 0.424; H -1.532 3.009 1.145; H -0.325 3.740 2.199; H -0.033 3.626 0.467; H -2.156 -0.355 2.881; H -1.664 0.973 3.927; H -2.436 1.313 2.385; H 0.275 -1.391 4.148; H -0.464 -2.180 2.760; H 1.276 -2.268 3.000; H 3.845 -0.045 1.991; H 3.029 -1.601 1.955; H 3.349 -0.746 0.453; H 3.122 2.797 1.139; H 3.147 1.671 -0.214; H 2.006 3.011 -0.204; C -3.384 1.080 -0.981; C -2.123 0.372 -1.454; N -0.890 1.104 -1.280; C -0.798 2.329 -2.011; H -3.302 1.352 0.073; H -4.258 0.436 -1.102; H -3.563 1.992 -1.552; H -2.249 0.058 -2.503; H -2.041 -0.586 -0.894; H -0.976 2.168 -3.085; H -1.513 3.094 -1.678; H 0.204 2.748 -1.906; C -0.017 -4.045 0.083; C 1.000 -2.926 -0.103; N 0.466 -1.742 -0.732; C 0.248 -1.955 -2.148; H -0.416 -4.395 -0.870; H 0.439 -4.902 0.585; H -0.855 -3.697 0.691; H 1.402 -2.658 0.872; H 1.849 -3.311 -0.692; H 1.176 -2.272 -2.645; H -0.507 -2.726 -2.355; H -0.081 -1.034 -2.632"}}, {"species": "NEtMe", "name": "ethylmethylaminyl radical", "formula": "C3H8N", "smiles": "CC[N]C", "spin": "doublet", "⟨S²⟩_in_ωB97M-V": 0.754}], "run_times": ["search over shapes, conformers and spins, with the learned potential OrbMol-v2, 3 runs (12 to 62 atoms): 22 to 1,394 s each on 4 vCPUs (AMD EPYC, Intel Xeon).", "PBE0-D3(BJ) relaxations and vibrations, in the DFT code, 2 runs (50 to 62 atoms): 1,573 to 2,206 s each on 32 vCPUs (AMD EPYC, Intel Xeon).", "single points in four functionals, with PBE0's charges and bond orders, in the DFT code, 2 runs (50 to 62 atoms): 649 to 769 s each on 32 vCPUs (AMD EPYC).", "PBE0-D3(BJ) relaxations and vibrations, in the DFT code (12 atoms): 32 s on 4 vCPUs (AMD EPYC).", "single points in four functionals, with PBE0's charges and bond orders, in the DFT code (12 atoms): 47 s on 4 vCPUs (AMD EPYC).", "PBE0-D3(BJ) single points of the two unrelaxed fragments, in the DFT code (50 atoms): 62 s on 16 vCPUs (AMD EPYC)."]}